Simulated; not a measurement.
{"formula": "Ac2NI3", "space_group": "C2/m", "property": "relaxed structure and formation energy", "method": {"name": "r²SCAN+rVV10", "program": "our DFT code", "known_error": "On compounds with a large volume per atom in our tests, it missed measured formation enthalpies by 0.06 eV per atom and volumes by 1.7% on average."}, "notes": ["The values with spin–orbit coupling rest on a further run, with no atom moved. All the others leave it out. In our tests on six compounds, our DFT code and VASP differed by 0.01 eV per atom on average in the coupling's effect on the formation energy.", "The hull is built from a list of measured and predicted phases of these elements, in the same method. Most of those were relaxed by a learned potential and then loosely by DFT, which in a few left the potential's cell as it was.", "A label such as Ac1 counts that element's sites, in the structure's order.", "The formation energy is relative to fcc Ac, N₂ molecules and solid I₂.", "Actinium has no stable isotope, so this crystal is radioactive.", "The gap of a halide in r²SCAN+rVV10 is typically 25 to 35% too narrow, by our tests."], "caution": "Some of these results are doubtful; see the notes after them.", "values": {"formation_energy_eV_per_atom": -1.776, "energy_above_hull_meV_per_atom": 62, "cohesive_energy_eV_per_atom": 4.58, "band_gap_eV": 1.52, "gap_is_direct": false, "least_direct_gap_eV": 1.82, "density_g_per_cm3": 6.49, "volume_Å3_per_atom": 36.22, "magnetic_order": "none", "formation_energy_with_spin_orbit_eV_per_atom": -1.762, "band_gap_with_spin_orbit_eV": 1.51, "least_direct_gap_with_spin_orbit_eV": 1.76, "dimensions_of_bonding": 3, "is_polar": false, "nearest_neighbours_Å": {"Ac–N": 2.47, "Ac–I": 3.35}, "neighbours": {"Ac1": "2 N at 2.47 and 2.49 Å (82° apart), 5 I (4 at 3.36 and 1 at 4.03 Å) and 1 Ac at 3.75 Å", "Ac2": "2 N at 2.61 Å (112° apart) and 5 I at 3.35 to 3.47 Å", "N": "4 Ac (1 at 2.47, 1 at 2.49 and 2 at 2.61 Å)", "I1": "3 Ac (2 at 3.44 and 1 at 3.47 Å)", "I2": "4 Ac (1 at 3.35, 2 at 3.36 and 1 at 4.03 Å)", "I3": "3 Ac (2 at 3.36 and 1 at 3.37 Å)"}, "lowest_mixture_of_other_formulas": [{"formula": "Ac3N2I3", "space_group": "Cmcm", "share_of_atoms": 0.667, "formation_energy_eV_per_atom": -1.69, "structure_is_from": "Alexandria"}, {"formula": "AcI3", "space_group": "P6_3/m", "share_of_atoms": 0.333, "formation_energy_eV_per_atom": -1.845, "structure_is_by_analogy": true}], "energy_above_that_mixture_meV_per_atom": -34}, "structure": {"cell": {"a": 18.804, "b": 4.33, "c": 12.296, "beta": 119.75}, "sites": [["Ac", "4i", 0.081, 0, 0.4533], ["Ac", "4i", 0.3689, 0, 0.2198], ["N", "4i", 0.0698, 0, 0.6471], ["I", "4i", 0.1593, 0, 0.016], ["I", "4i", 0.2665, 0, 0.3782], ["I", "4i", 0.4499, 0, 0.7746]], "relaxed_in": "r²SCAN+rVV10", "before_relaxation": {"source": "a calculated one from the Open Quantum Materials Database", "space_group": "C2/m", "cell": {"a": 20.638, "b": 4.361, "c": 13.119, "beta": 124.49}, "sites": [["Ac", "4i", 0.0741, 0, 0.4608], ["Ac", "4i", 0.368, 0, 0.2227], ["N", "4i", 0.0706, 0, 0.6466], ["I", "4i", 0.1663, 0, 0.0076], ["I", "4i", 0.2778, 0, 0.3744], ["I", "4i", 0.461, 0, 0.7588]]}}, "notes_on_the_results": {"notes": ["DFT reaches this structure both by itself and after a learned potential has taken the relaxation's first steps. No distortion of lower symmetry was looked for, except any that an order of spins or orbitals brings, so the crystal may be unstable against one.", "Through its 2 N and 5 I, Ac1 shares edges with 9 Ac, and a corner with 1 Ac. Through its 2 N and 5 I, Ac2 shares edges with 8 Ac, and a corner with 1 Ac.", "The crystal's strongest bonds, judged by their lengths, formed layers before its relaxation, and now form a three-dimensional network. A bond that joins them, Ac–I, has shortened from 4.94 to 4.03 Å.", "The crystal lies 62 meV per atom above another structure of this formula, one built by analogy with a form of Gd₂NBr₃, in space group P-1. That structure has a formation energy of −1.838 eV per atom and 37.5 Å³ per atom, and is listed with 24 atoms in its primitive cell. On its own mesh of k-points, that structure's gap is 3.3 eV in r²SCAN+rVV10.", "No moments survive from a start with parallel spins.", "The band gap is indirect, from the zone-boundary point k = (0.5, 0.5, 0) to the zone-boundary point k = (1, 0, 0). The least direct gap lies at a point near k = (0.81, 0, −0.19). Here k is in the reciprocal axes of the conventional cell."]}, "run_times": {"relaxation_and_ground_state": ["The learned potential PET-MAD, first guess at the structure, which DFT may not use (12 atoms): 13 s on 4 vCPUs (AMD EPYC).", "Our DFT code, r²SCAN+rVV10 single point, 3 runs (12 atoms, 24 k-points): from 59 s to 4.5 min (spin-polarised) on 4 vCPUs (Intel Xeon), summing to 8.8 min.", "Our DFT code, r²SCAN+rVV10 relaxation, 4 runs (12 atoms): from 43 s (24 k-points, 4 steps) to 3.1 min (24 k-points, 10 steps) on 16 vCPUs (Intel Xeon), summing to 6.3 min.", "Our DFT code, r²SCAN+rVV10 single point with band energies (12 atoms, 24 k-points, bands at 65 k-points): 27 s on 16 vCPUs (Intel Xeon).", "Our DFT code, r²SCAN+rVV10 single point with band energies, 3 runs (12 atoms, 24 k-points): from 68 s (bands at 10 k-points) to 1.8 min (bands at 15 k-points) on 4 vCPUs (Intel Xeon), summing to 4.3 min.", "Our DFT code, r²SCAN+rVV10+SOC single point with band energies (12 atoms, 24 k-points, bands at 12 k-points): 1.9 min on 16 vCPUs (Intel Xeon).", "Together these used 3.2 vCPU-hours."]}}